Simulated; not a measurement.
{"formula": "CuMg2Co3O8", "space_group": "R3m", "property": "a calculation that gave no result", "of": {"calculation": "the phonons' Boltzmann equation", "settings": {"functional": "r2SCAN+U", "temperature": 300, "grain": 100}}, "method": {"name": "the phonons' Boltzmann equation, for the crystal as relaxed in r²SCAN+U (U = 2.3 eV on Co)", "program": "dft"}, "notes": ["The remaining notes are on the crystal's structure and ground state.", "r²SCAN binds monovalent Cu in oxides too weakly against divalent Cu and the metal, by about 0.1 eV for each Cu atom in our test against measurement. So it makes Cu₂O unstable against CuO and Cu, though the real one is stable.", "r²SCAN+U can choose the wrong magnetic order, or give one to a crystal that really has none."], "caution": "Some of these results are doubtful; see the notes after them.", "structure": {"cell": {"a": 5.697, "c": 14.33}, "sites": [["Cu", "3a", 0, 0, 0], ["Mg", "3a", 0, 0, 0.2413], ["Mg", "3a", 0, 0, 0.6162], ["Co", "9b", 0.166, 0.834, 0.4524], ["O", "3a", 0, 0, 0.3813], ["O", "3a", 0, 0, 0.8568], ["O", "9b", 0.1536, 0.8464, 0.7123], ["O", "9b", 0.1808, 0.8192, 0.1911]], "relaxed_in": "r²SCAN+U (U = 2.3 eV on Co)", "starting_structure": "a calculated one from the Alexandria database"}, "ground_state": {"method": "r²SCAN+U", "program": "dft", "energy_above_hull_meV_per_atom": 58, "magnetic_order": "ferromagnetic"}, "notes_on_the_results": {"notes": ["Those differ slightly, which adds to the error of any difference between the runs, and can by itself fail a check.", "The conductivity isn't settled, since in 9 of the 50 pairs of displaced supercells the electrons settled with other magnetic moments than the crystal's at rest.", "The remaining notes are on the crystal's structure and ground state.", "One compound that might be among its lowest competing phases, Cu₅Co₁₉O₃₂ (structure by analogy, space group R3m, with 56 atoms in its primitive cell), went uncalculated, so the energy above the hull may be too low.", "The crystal has moments on Cu, which has no U, and in our tests on such compounds the gap in r²SCAN+U was typically a third of HSE06's."]}, "run_times": {"this_calculation": ["Drawing of randomly displaced supercells: 2 s on 4 vCPUs (AMD EPYC).", "r²SCAN+U single point, 100 runs (spin-polarised): from 75 s (42 atoms, 45 k-points) to 24 min (70 atoms, 50 k-points) on 16 vCPUs (AMD EPYC), summing to 9.9 h.", "r²SCAN+U single point, with its SCF unconverged, 4 runs (spin-polarised): from 13 min (42 atoms, 50 k-points) to 27 min (70 atoms, 30 k-points) on 16 vCPUs (AMD EPYC), summing to 82 min.", "r²SCAN+U single point, 4 runs (spin-polarised): from 10 min (42 atoms, 50 k-points) to 33 min (56 atoms, 50 k-points) on 32 vCPUs, summing to 1.7 h.", "Together these used 234 vCPU-hours."]}}